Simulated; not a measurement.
{"formula": "Rb2ScPu3O12", "space_group": "C2", "property": "magnetic ground state among collinear orders", "method": {"name": "r²SCAN", "program": "dft", "known_error": "On compounds of Ce, Yb and the actinides in our tests, it told rightly whether a magnet has a net moment or is an antiferromagnet in 29 of 41, and gave moments to 30 of 43 that have no magnetic order."}, "notes": ["The moments are spins alone, and a site's is that within a sphere whose radius is about 0.4 of its atom's shortest bond.", "A label such as Pu2 counts that element's sites, in the structure's order.", "The values with spin–orbit coupling rest on a further run, with no atom moved and the spins started along c. All the others leave it out. A small change in an actinide's spin doesn't show that the coupling matters little.", "A partly filled 5f shell has several states in r²SCAN, and a calculation can end in one that is up to 0.1 eV per atom above the lowest, with another gap and another ranking of the magnetic orders. An order of the 5f electrons can distort a crystal far more here than it really does: in our tests it strained a cubic one by 3.5%.", "The moments on plutonium are the spins alone, without the orbital moment, which opposes the spin and is usually as large or larger. The real moments on plutonium, and their order, may be quite different, or they may vanish.", "r²SCAN puts the filled 5f levels of plutonium too high and the empty ones too low, so the real gap may be much wider than r²SCAN's, as it was by 1.5 to 2 eV in our tests of three dioxides.", "With spin–orbit coupling a gap in r²SCAN is usually too narrow, so it needn't be nearer the real one than the gap without."], "caution": "Some of these results are doubtful; see the notes after them.", "structure": {"cell": {"a": 12.705, "b": 7.856, "c": 7.562, "beta": 122}, "sites": [["Rb", "4c", 0.1481, 0, 0.3966], ["Sc", "2a", 0, 0.5603, 0], ["Pu", "2b", 0, 0.5642, 0.5], ["Pu", "4c", 0.2495, 0.312, 0.9995], ["O", "4c", 0.062, 0.5679, 0.3124], ["O", "4c", 0.1234, 0.7484, 0.6698], ["O", "4c", 0.1266, 0.3845, 0.6711], ["O", "4c", 0.1309, 0.7545, 0.0662], ["O", "4c", 0.1321, 0.3707, 0.0686], ["O", "4c", 0.1809, 0.0616, 0.9305]], "relaxed_in": "r²SCAN", "starting_structure": "a calculated one from the Alexandria database"}, "values": {"magnetic_order": "ferromagnetic", "kind_of_order_is_decided_in_this_method": false, "net_moment_μB_per_formula_unit": 5.0, "magnetisation_T": 0.18, "site_moments_μB": {"Pu2": 1.87, "Pu1": 1.21, "O6": -0.13, "O3": -0.09, "O2": -0.08, "O1": -0.07, "O5": -0.11, "O4": -0.11}, "with_spin_orbit": {"sizes_of_spin_moments_μB": {"Pu": {"from": 1.12, "to": 1.71}}, "net_spin_moment_μB_per_formula_unit": 4.73}, "without_it_on_the_same_k_points": {"sizes_of_spin_moments_μB": {"Pu": {"from": 1.21, "to": 1.87}}, "net_spin_moment_μB_per_formula_unit": 5.0}, "list_of_orders_from_another_structure_or_filling": [{"order": "spins opposed in none of the Pu–Pu pairs at 3.91 Å, all at 6.36 Å and none at 6.77 Å", "energy_meV_per_magnetic_atom": -0.8}, {"order": "parallel spins", "energy_meV_per_magnetic_atom": 0}, {"order": "spins opposed in 1/3 of the Pu–Pu pairs at 3.91 Å, 2/3 at 6.36 Å and 2/3 at 6.77 Å", "energy_meV_per_magnetic_atom": 10.5}, {"order": "spins opposed in 2/3 of the Pu–Pu pairs at 3.91 Å, 1/3 at 6.36 Å and 1/3 at 6.77 Å", "energy_meV_per_magnetic_atom": 18.1}]}, "ground_state": {"method": "r²SCAN", "program": "dft", "energy_above_hull_meV_per_atom": 78}, "notes_on_the_results": {"notes": ["By their coarse meshes of k-points, the list's energies can be several meV off.", "The runs in the list of orders had another structure, spin state or filling of the orbitals than the ground state, so their energies don't measure the coupling of its spins.", "The crystal's relaxation began in space group R-3m with 18 atoms in the primitive cell, and didn't keep that symmetry.", "The magnetic order is undecided, since an order that lay near or below parallel spins in rougher runs has no final run on this structure. The values are for the lowest that has one.", "This is the lowest state found from eight collinear starts. The list's distances and energies, per Pu, are from rougher runs with fewer k-points, on the structure to which parallel spins first relaxed. With the two compared states relaxed and with the full k-points, the best other state (spins opposed in 2/3 of the pairs at 3.91 Å, 1/3 at 6.36 Å and 1/3 at 6.77 Å) lies 21 meV per Pu higher. The list leaves out further states, from +18.3 up. In the list, the states at −0.8, 0 and +10.5 are metals.", "Parallel spins gain 87 meV per Pu by a distortion that changes the crystal's symmetry, to which an opposed order led. Much of that gain may come from another filling of the f orbitals, and not from the atoms' moves.", "Another order, which lay 0.8 meV per Pu below parallel spins in the rougher runs, has no final run on this state's structure. So their lead may be smaller."]}}